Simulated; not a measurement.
{"formula": "ZnP2S6", "space_group": "C2/c", "property": "point defect", "of": {"defect": "N on S's site", "site": ["S", "8f", 0.1515, 0.44, 0.5793]}, "method": {"name": "HSE06 supercell at one k-point, with the atoms held where r²SCAN left them after a search in PBEsol, and corrected for its size", "program": "VASP 6.6.1, with our DFT code for the band gap and the permittivities, and pydefect 0.10.1 for the correction", "known_error": "Only two deep acceptors' levels were checked, which were 0.06 and 0.13 eV deeper than measured; it binds localised holes less deeply than our study in r²SCAN, by up to 2 eV in the widest gaps."}, "notes": ["Only the nearest neighbours are listed, so longer bonds may be left out.", "The remaining notes are on the crystal's structure and ground state.", "The gap in r²SCAN is typically 20 to 30% too narrow, by our tests."], "caution": "Some of these results are doubtful; see the notes after them.", "structure": {"cell": {"a": 12.508, "b": 12.54, "c": 5.671, "beta": 116.63}, "sites": [["Zn", "4e", 0, 0.2132, 0.25], ["P", "8f", 0.219, 0.4152, 0.3005], ["S", "8f", 0.1067, 0.0864, 0.5923], ["S", "8f", 0.1299, 0.2854, 0.1034], ["S", "8f", 0.1515, 0.44, 0.5793]], "relaxed_in": "r²SCAN", "starting_structure": "a calculated one from the Alexandria database"}, "values": {"host_band_gap_eV": 3.04, "stable_charges": [0, -1], "further_charges_may_be_stable": true, "transition_levels": [{"charges": "0/-1", "above_valence_band_eV": 0.52, "below_conduction_band_eV": 2.53}]}, "ground_state": {"method": "r²SCAN", "program": "our DFT code", "energy_above_hull_meV_per_atom": 45, "magnetic_order": "none"}, "notes_on_the_results": {"notes": ["Charges from +1 to −1 were calculated, in a supercell of 54 atoms whose images lie 11.2 Å apart. There, at one mean-value k-point, away from Γ, VASP relaxed ten defect structures with PBEsol, and then, with r²SCAN, the best at each charge that the defect held. A relaxation stops, often at its first step in the second functional, once it is predicted to gain under 4 meV more in the first or 8 meV in the second, and that gain is counted. One that runs out of steps may have up to 50 meV left. The size correction (after Kumagai and Oba) uses a static permittivity of 7.5 to 10.8 by axis. Of three sites it is on the one that is lowest at a charge of −1, by 1.08 and 1.20 eV in PBEsol. Its other charges were started only there, and on another site its levels may differ.", "VASP then ran HSE06 on three of the defect's structures and on the perfect cell, with the atoms held. Those are the states that were stable in r²SCAN or might become so, and the hybrid hasn't tested any other charge. The valence-band top is the perfect cell's highest level, moved by r²SCAN's step from its k-point to the true top, and the gap of 3.0 eV is HSE06's by our DFT code.", "As the Fermi level rises through the gap, the defect's charge goes from 0 to −1. (0/−1) lies 0.52 eV above the valence-band top and 2.53 eV below the conduction-band bottom. No positive state was found to be stable in the gap (but no starting structure put a second hole into the first one's distortion).", "Counting from the valence-band top, the study from r²SCAN's energies, in the same gap, has (0/−1) at 0.80 eV. That study's energy at a charge of 0 isn't plain r²SCAN's, whose self-interaction tends to spread a carrier. The trapped hole's energy is taken from its orbital, as calculated in the same structure without that carrier.", "At a charge of −1, it has 2 P at 1.60 Å, where S had 2 P at 2.12 to 2.15 Å, and lies 0.5 Å off the site. At a charge of 0, with one unpaired electron and 84% of the atoms' spin on two S, it has 2 P at 1.57 to 1.62 Å, where S had 2 P at 2.12 to 2.15 Å, and lies 0.5 Å off the site.", "With self-interaction taken out, the study in r²SCAN traps a hole 0.80 eV from the valence-band top, at a charge of 0. Methods can differ by half an eV or more on such a carrier, even on one structure.", "HSE06 often makes so wide a gap too narrow, by a few tenths of an eV or, in the widest, by over 2 eV, so levels may lie further from one edge or both than is given, and one just inside the true gap may be missed."]}, "run_times": {"this_property": ["Our DFT code, r²SCAN single point (18 atoms, 24 k-points): 16 s on 4 vCPUs (Intel Xeon).", "Our DFT code, HSE06 single point with band energies (18 atoms, 24 k-points, bands at 3 k-points): 69 s on 16 vCPUs (AMD EPYC).", "Our DFT code, r²SCAN single point with band energies (18 atoms, 45 k-points, bands at 4 k-points): 18 s on 4 vCPUs (Intel Xeon).", "Our DFT code, r²SCAN DFPT Γ-point phonons, permittivity and Born charges with their ground state (18 atoms, 45 k-points, further k-points of its own for the field's response): 35 s on 16 vCPUs (AMD EPYC).", "pydefect, finite-size charge corrections, 18 runs: 2 to 3 s each on 4 vCPUs (AMD EPYC), summing to 39 s.", "Its runs, timed or not, include those on the perfect crystal, and the semilocal search for the defect's structures."]}}